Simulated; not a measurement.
{"formula": "V5NiPd4", "space_group": "P4/mmm", "property": "magnetic moments under pressure", "method": {"name": "r²SCAN, from cells of slightly less and more volume with the shape and atoms relaxed, at 0 K", "program": "dft", "known_error": "In our tests of r²SCAN on three strongly magnetic metals, the net moment's fall with pressure was within 12% of the measured one in two of them, but three times too small in YFe₂, and in 29 crystals whose d ln m/d ln V was 1 or more, another meta-GGA found no magnetic order in half, and typically differed by a factor of two in the rest."}, "notes": ["r²SCAN can give V, Cr or Mn moments that are too large, or that the real metal lacks, and may then make it far too soft. In one test, on ten metals in which a third or more of the atoms were of those elements and had at least 1 μB, three bulk moduli were 24 to 43% below the measured ones, and the rest within 18%.", "The remaining notes are on the crystal's structure and ground state.", "r²SCAN can give a metal moments that are too large, or that the real one lacks, and can choose the wrong order."], "structure": {"cell": {"a": 2.688, "c": 19.038}, "sites": [["V", "1a", 0, 0, 0], ["V", "2g", 0, 0, 0.2051], ["V", "2g", 0, 0, 0.4105], ["Ni", "1d", 0.5, 0.5, 0.5], ["Pd", "2h", 0.5, 0.5, 0.1026], ["Pd", "2h", 0.5, 0.5, 0.3068]], "relaxed_in": "r²SCAN", "starting_structure": "a calculated one from the Alexandria database"}, "values": {"log_moment_slope_with_log_volume": 4.23, "hydrostatic_bulk_modulus_GPa": 165}, "ground_state": {"method": "r²SCAN", "program": "dft", "energy_above_hull_meV_per_atom": 56, "magnetic_order": "antiferromagnetic"}, "notes_on_the_results": {"notes": ["With 2% less and more volume (steps of 0.02 in ln V), and the shape and atoms relaxed, in the same magnetic order, the pressure changes by +3.48 and −3.11 GPa, which is a bulk modulus of 165 GPa. Each 1% of volume changes a by 0.41% and c by 0.19%.", "The integral of the spin density's size, which is 0.72 μB per atom, changes by −8.62% when squeezed and by +8.29% when stretched, so d ln m/d ln V is 4.23."]}, "run_times": {"this_property": ["r²SCAN relaxation in a fixed cell, 5 runs (20 atoms, 324 k-points, spin-polarised): from 36 s (2 steps) to 2.5 min (3 steps) on 16 vCPUs, summing to 5.8 min."]}}